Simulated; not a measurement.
{"formula": "RbCuMnS2", "space_group": "I-4m2", "property": "orbital make-up of the electronic states", "method": {"name": "r²SCAN, with Löwdin's projections of the states", "program": "our DFT code", "known_error": "In our tests on 61 crystals, our DFT code and VASP agreed within 0.05 eV on a centre and 1 point on a share nine times in ten, but another choice of orbitals often changes a share by 10 to 60% of itself, and typically moves a centre by 0.1 eV, or by 0.3 for an early metal's d and 0.7 for a metal's p."}, "notes": ["Our DFT code projects the states on free atoms' orbitals, made orthogonal by Löwdin's method, and our own script averages over energy, so counts and shares are approximate.", "A shell's centre is the mean energy of the middle 80% of its filled states, over all its element's atoms, and its marks are the means around their 10% and 90% points. Its count includes its share of the bonds, so a formally empty shell has one too.", "Energies are from the valence-band top, and states are counted down to −12 eV, or −17 for Rb 4p and S 3p. A shell may have gaps between its marks, so its centre is a mean and needn't be a level. Weight in a distant band can pull a mark far out, and the centre too.", "The shares of the highest filled and the lowest empty state are means over any states that are degenerate with them. Those within 0.3 eV can differ, since a flatter band nearby can outweigh that state.", "The rest of the states lies in shells that aren't named, such as most elements' outer s, or in no orbital, as between the atoms. At the lowest empty state it is so large that the named shells are a poor description. Most metals' empty p shells aren't projected on, so their neighbours' counts and shares take in part of that weight.", "These states are calculated without spin–orbit coupling, which would split Rb 4p.", "The remaining notes are on the crystal's structure and ground state.", "r²SCAN can choose the wrong magnetic order, or give one to a crystal that really has none."], "caution": "The crystal's structure or ground state is in some doubt; see the notes after the results.", "structure": {"cell": {"a": 3.961, "c": 13.666}, "sites": [["Rb", "2a", 0, 0, 0], ["Cu", "2c", 0, 0.5, 0.25], ["Mn", "2d", 0, 0.5, 0.75], ["S", "4e", 0, 0, 0.3491]], "relaxed_in": "r²SCAN", "starting_structure": "a calculated one from the Materials Project"}, "values": {"filled_shells": {"Rb 4p": {"electrons_per_atom": 6.0, "centre_eV": -11.43, "lower_mark_eV": -11.6, "upper_mark_eV": -11.3}, "Cu 3d": {"electrons_per_atom": 9.8, "centre_eV": -1.83, "lower_mark_eV": -3.7, "upper_mark_eV": -0.6}, "Mn 3d": {"electrons_per_atom": 5.5, "centre_eV": -2.51, "lower_mark_eV": -4.4, "upper_mark_eV": -0.6}, "S 3p": {"electrons_per_atom": 5.1, "centre_eV": -3.39, "lower_mark_eV": -5.1, "upper_mark_eV": -0.6}}, "shares_within_0.3_eV_of_the_valence_band_top_percent": {"S 3p": 44, "Cu 3d": 35, "Mn 3d": 18, "the rest": 4}, "shares_within_0.3_eV_of_the_conduction_band_bottom_percent": {"Mn 3d": 58, "S 3p": 4, "Cu 3d": 2, "the rest": 36}, "shares_of_the_highest_filled_state_percent": {"S 3p": 50, "Cu 3d": 36, "Mn 3d": 13, "the rest": 2}, "shares_of_the_lowest_empty_state_percent": {"Mn 3d": 51, "S 3p": 5, "Cu 3d": 2, "the rest": 43}}, "ground_state": {"method": "r²SCAN", "program": "our DFT code", "energy_above_hull_meV_per_atom": 0, "magnetic_order": "antiferromagnetic"}, "notes_on_the_results": {"notes": ["The highest energy at which Rb 4p holds most of the states is −11.24 eV, and the next band begins 5.55 eV above that.", "The remaining notes are on the crystal's structure and ground state.", "Without a U, the gap in r²SCAN of a compound with moments on an open d shell can be several times too narrow."]}, "run_times": {"this_property": ["Our DFT code, r²SCAN single point with density of states (10 atoms, 5×5×5 k-mesh, 1,210-point k-mesh for the density of states, spin-polarised): 1.9 min on 16 vCPUs (Intel Xeon)."]}}